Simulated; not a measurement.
{"formula": "Nb8Mo", "space_group": "I4/mmm", "property": "plasma frequency and Fermi velocity", "method": {"name": "r²SCAN", "program": "The DFT code and BoltzTraP2 26.3.1", "known_error": "In our tests on 28 metals, its plasma frequencies missed the measured ones by 13% in the median and were mostly too high, most of all in the magnets Fe and FeSn, at 1.7 and 2.6 times the measured."}, "notes": ["BoltzTraP2 interpolated the bands from 14847 irreducible k-points. The sums over the Fermi surface are at 300 K, without spin–orbit coupling. The plasma frequency is Drude's, unscreened. All electrons are taken to have one mean free path λ, which isn't calculated. Correlations that make electrons heavier are left out."], "values": {"plasma_frequency_eV": 7.2, "rms_fermi_velocity_1e5_m_per_s": 5.27, "resistivity_times_mean_free_path_1e-16_ohm_m2": 5.42, "lowest_plasma_frequency_eV": 6.74, "highest_plasma_frequency_eV": 8.03, "resistivity_times_mean_free_path_along_best_axis_1e-16_ohm_m2": 4.29, "resistivity_times_mean_free_path_along_worst_axis_1e-16_ohm_m2": 6.24}, "structure": {"cell": {"a": 9.872, "c": 3.275}, "sites": [["Nb", "8h", 0.3372, 0.3372, 0], ["Nb", "8i", 0.3335, 0, 0], ["Mo", "2a", 0, 0, 0]], "relaxed_in": "r²SCAN", "starting_structure": "a calculated one from the Alexandria database"}, "ground_state": {"method": "r²SCAN", "program": "dft", "energy_above_hull_meV_per_atom": 6, "magnetic_order": "none"}, "notes_on_the_results": {"notes": ["The plasma frequency is 6.74 eV in the ab plane and 8.03 along c, with a root mean square of 7.20.", "The resistivity times λ is 6.24 × 10⁻¹⁶ Ω m² in the ab plane and 4.29 along c, with a harmonic mean of 5.42."]}, "run_times": {"this_property": ["r²SCAN single point with band energies (9 atoms, 375 k-points, bands at 78 k-points): 17 s on 4 vCPUs (AMD EPYC).", "r²SCAN single point with band energies, 26 runs (9 atoms, 375 k-points): from 5 s (bands at 134 k-points) to 60 s (bands at 1,350 k-points) on 16 vCPUs, summing to 9.1 min.", "BoltzTraP2, band interpolation and Boltzmann transport, 5 runs (9 atoms, 13 bands): from 7 s (78 irreducible k-points) to 38 s (2,079 irreducible k-points) on 4 vCPUs (AMD EPYC), summing to 75 s.", "BoltzTraP2, band interpolation and Boltzmann transport, 2 runs (9 atoms, 13 bands): 2.5 min (5,832 irreducible k-points) and 18 min (14,847 irreducible k-points) on 32 vCPUs (AMD EPYC).", "Together these used 13 vCPU-hours."]}}